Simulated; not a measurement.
{"formula": "PtSn2", "space_group": "Fm-3m", "property": "optical response and colour of a metal", "method": {"name": "r²SCAN", "program": "dft", "known_error": "In our tests on 21 metals, its reflectance near 633 nm missed the measured one by 4 percentage points in the median, but by 19 to 28 in copper, TiN and AuAl₂, and in an earlier test by 38 in VN."}, "notes": ["The spectrum is that of independent particles, without local fields or spin–orbit coupling. The free electrons' damping isn't calculated, but taken as 0.1 eV. The transitions between bands are smeared by 0.1 eV, and their lifetimes, which would smooth peaks and dips, are left out.", "A reflectance is a flat surface's at normal incidence, and the colour is that of its mirror reflection in daylight. They and ε are means over polarisations. The film is free-standing and has that mean ε, and the sunlight is AM1.5G. The sphere is far smaller than the wavelength, and a value for a range is a mean over photon energy.", "The lowest plasmon is taken as the first energy at which ε₁ rises through zero with an ε₂ under 2, or under 5 if that zero is sharp. The strongest peak of energy loss can lie far higher. Over 8 eV ε₁ often grazes zero, so the plasmon can be many eV wide, and another zero could have counted. Its energy hasn't been tested against measurement."], "values": {"unscreened_plasma_energy_of_free_electrons_eV": 5.9, "lowest_plasmon_eV": 14.02, "interband_onset_eV": null, "reflectance_percent": {"450 nm": 61, "550 nm": 61, "633 nm": 58, "650 nm": 56}, "permittivity_at_633_nm": {"ε1": 4.4, "ε2": 30}, "interband_ε2": {"0.5 eV": 26, "0.75 eV": 27, "1 eV": 27, "1.25 eV": 21, "1.5 eV": 17, "2 eV": 30, "3 eV": 14, "5 eV": 8.0}, "colour_CIELAB": {"L*": 82, "a*": -1, "b*": 0, "C*": 1}, "sunlight_absorbed_by_an_opaque_piece_percent": 38, "daylight_through_a_10_nm_film_percent": 16, "absorption_of_a_small_sphere_in_water_um2_per_um3": {"400 to 700 nm": 12, "700 to 1350 nm": 6.0}, "mean_interband_ε2_from_800_to_2500_nm": 24}, "structure": {"cell": {"a": 6.48}, "sites": [["Pt", "4a", 0, 0, 0], ["Sn", "8c", 0.25, 0.25, 0.25]], "relaxed_in": "r²SCAN", "starting_structure": "a measured one from the Crystallography Open Database"}, "ground_state": {"method": "r²SCAN", "program": "dft", "energy_above_hull_meV_per_atom": 0, "magnetic_order": "none"}, "notes_on_the_results": {"notes": ["The mean ε₁ first rises through zero at 1.49 eV, but with an ε₂ of 18 that is too damped to count as a plasmon. The lowest zero that is sharp, or has little loss, is the plasmon at 14.02 eV.", "Up to 8 eV, the mean ε₂ of the transitions between bands has local peaks of 30 at 2.0 eV and 11 at 5.7 eV. It is already over 1 at 0.3 eV, the lowest energy that is looked at, so no onset is given. A clear window, in which it stays under 1 just above the plasmon, is looked for only where the plasmon lies under 5 eV.", "Between 0.5 and 5 eV, a small sphere of it in water absorbs with its most prominent peak at 1.48 eV, where its cross-section for each volume is 8.5 μm² per μm³ and ε is −0.42 + 18i. By 5 eV that cross-section has risen further, to 58. The sphere's plasmon needs ε₁ near −3.5 and a small ε₂."]}, "run_times": {"this_property": ["r²SCAN single point with independent-particle optics (3 atoms, 1,024 k-points, 25 empty bands): 56 s on 4 vCPUs (AMD EPYC)."]}}